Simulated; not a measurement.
{"formula": "KCuUSe3", "space_group": "Cmcm", "property": "refractive index and optical absorption", "method": {"name": "r²SCAN+rVV10 by independent particles, moved to HSE06's gap, without excitons, local fields, phonons or spin–orbit coupling", "program": "dft", "known_error": "We have no test on magnets, and in our tests on 54 other crystals with direct gaps over 1.2 eV, it missed the refractive index measured below the gap by 3% on average."}, "notes": ["Spin–orbit coupling, which is left out, splits a partly filled f shell, and may change the gap and this spectrum markedly.", "The onsets share the error of HSE06's gap. We have no test on such magnets, and in our tests on four magnetic dioxides of actinides HSE06 missed the measured gap by 0.3 eV on average.", "Coordinates of k are in the reciprocal axes of the conventional cell.", "The remaining notes are on the crystal's structure and ground state.", "A partly filled 5f shell has several states in r²SCAN, and a calculation can end in one that is up to 0.1 eV per atom above the lowest, with another gap and another ranking of the magnetic orders.", "The ground state's moments on uranium are the spins alone, without the orbital moments that spin–orbit coupling brings. The real moments on uranium, and their order, may be quite different, or they may vanish.", "r²SCAN puts the filled 5f levels of uranium too high and the empty ones too low, so the real gap may be much wider than r²SCAN's.", "r²SCAN+rVV10 can choose the wrong magnetic order, or give one to a crystal that really has none."], "caution": "The crystal's structure or ground state is in some doubt; see the notes after the results.", "values": {"refractive_index_at_long_wavelengths": 2.45, "electronic_permittivity": 5.99, "refractive_index_at_589_nm": 2.71, "refractive_index_at_589_nm_by_polarisation": {"along a": 2.77, "along b": 2.36, "along c": 2.98}, "birefringence_at_long_wavelengths": 0.343, "birefringence_at_589_nm": 0.618, "abbe_number": null, "onset_of_direct_absorption_at_1_per_μm_eV": 2.31, "onset_above_band_gap_eV": 0.25, "onset_of_direct_absorption_at_10_per_μm_eV": 2.42, "direct_absorption_at_589_nm_per_μm": 0, "efficiency_of_an_ideal_solar_cell_0.5_μm_thick_by_direct_absorption_percent": 14.7}, "structure": {"cell": {"a": 4.09, "b": 14.267, "c": 10.7}, "sites": [["K", "4c", 0, 0.2547, 0.25], ["Cu", "4c", 0, 0.534, 0.25], ["U", "4a", 0, 0, 0], ["Se", "4c", 0, 0.9345, 0.25], ["Se", "8f", 0, 0.3694, 0.5645]], "relaxed_in": "r²SCAN+rVV10", "starting_structure": "a calculated one from the Materials Project"}, "ground_state": {"method": "r²SCAN+rVV10", "program": "dft", "energy_above_hull_meV_per_atom": 0, "magnetic_order": "ferromagnetic", "kind_of_order_is_decided_in_this_method": false}, "notes_on_the_results": {"notes": ["Every transition is moved up by 1.58 eV, which makes the least direct gap 2.20 eV, as in HSE06. The band gap in HSE06 is 2.07 eV, and without phonons nothing is absorbed between the two.", "The transition across r²SCAN+rVV10's least direct gap, at a point near k = (0.33, 1, 0), is forbidden or nearly so: its Kane energy 2|p|²/m is under 0.01 eV. The first transition at that point whose mean Kane energy is 1 eV or more lies 2.23 eV higher.", "Some polarisation reaches 1 per μm at 2.30 eV, and at 2.44 eV all of them do, a spread of 0.14 eV. By axis, it is first reached at 2.35 eV along a, 2.44 eV along b and 2.30 eV along c.", "Up to 9 eV, the mean ε₂, smoothed, has peaks of 2.4 at 2.6 eV, 5.2 at 4.6 eV, 6.6 at 5.9 eV and 5.7 at 7.4 eV.", "The mean index rises by 0.1459 from 656 to 486 nm, for an Abbe number of 11.8, which doesn't count, since the crystal absorbs at or near those wavelengths.", "Sunlight (AM1.5G) offers 13.1 mA/cm² above the band gap of 2.07 eV, of which a film 500 nm thick on a mirror, with no reflection at its front, absorbs 9.1 by direct transitions. With only the radiative loss of a perfect absorber with that gap, a film's efficiency would be 14.7%. That is as uncertain as the absorption near the edge.", "The shift exceeds the gap that it corrects, so the strength of the absorption near the edge is uncertain. Where that absorption is strong, the index is uncertain too, even at long wavelengths. In a magnet one shift for all transitions is crude, and those within an ion's own shell, which colour many such crystals, are missing. With uranium, spin–orbit coupling could lower the edge by anything from almost nothing to about 1.2 eV, depending on which states form it. If p, d or f levels of uranium form a band edge, spin–orbit coupling mixes them, which can brighten a weak or forbidden transition, though not one that parity forbids, and can shrink the spread between polarisations. r²SCAN+rVV10 misplaces the f levels of uranium, so the transitions from or to them are unreliable.", "The remaining notes are on the crystal's structure and ground state.", "The magnetic order is undecided, since the lowest states are too close to rank with confidence."]}, "run_times": {"this_property": ["HSE06 single point with band energies, 2 runs (12 atoms, 24 k-points, bands at 4 k-points, spin-polarised): 7.4 to 14 min each on 16 vCPUs (AMD EPYC).", "PBEsol+U single point, with its SCF unconverged (12 atoms, 10 k-points, spin-polarised): 79 s on 4 vCPUs (AMD EPYC).", "PBEsol+U single point, 2 runs (12 atoms, 10 k-points, spin-polarised): 16 s to 3.2 min each on 4 vCPUs (AMD EPYC).", "PBEsol+U search for the lowest filling of the orbitals (12 atoms, 10 k-points, spin-polarised, light settings): 6.2 min on 4 vCPUs (AMD EPYC).", "r²SCAN+rVV10 single point with independent-particle optics, 2 runs (12 atoms, 144 k-points, spin-polarised): 5.3 min (1 k-point for the optics, 43 empty bands) and 10 min (81 empty bands) on 16 vCPUs (AMD EPYC).", "Together these used 11 vCPU-hours."]}}